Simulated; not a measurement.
{"material": "amorphous Ta₆₇Si₃₃ oxide", "nominal_atomic_percent": {"O": 70.01, "Si": 9.9, "Ta": 20.09}, "how_its_cells_were_made": "The learned potential PET-MAD-S 1.6 cooled 6 melts of about 100 atoms (starting temperature 4200 to 4500 K) at 92 to 99 K/ps, with its pressure corrected to DFT's, to 45% of their starting temperature, and then to 300 K in a few ps. VASP, in r²SCAN+rVV10 without spin, then relaxed each glass's atoms and volume at 0 K. Springs kept the hot anions from pairing. So fast a quench leaves more disorder than a real glass has, and the composition may really crystallise or unmix.", "cell": "Number 6 of 6. One cell's values scatter about the glass's.", "atoms_in_the_cell": {"O": 68, "Si": 9, "Ta": 20}, "structure": {"method": "A learned potential's quench, last relaxed in r²SCAN+rVV10 by our DFT code.", "cubic_cell_side_angstrom": 11.164, "positions_angstrom": {"O": [[5.27, 7.85, 0.57], [4.09, 1.47, 9.3], [4.58, 6.7, 6.65], [4.74, 1.47, 6.99], [11.16, 3.87, 7.15], [0.3, 9.73, 9.01], [2.29, 6.1, 1.4], [8.73, 5.72, 3.31], [9.01, 10.63, 8.99], [7.47, 5.96, 7.79], [1.77, 10.81, 2.57], [9.63, 9.1, 3.97], [0.21, 4.06, 4.31], [0.96, 1.87, 8.81], [3.38, 8.74, 5.58], [5.65, 9.69, 7.04], [8.28, 4.59, 0.99], [9.81, 1.24, 7.33], [0.75, 5.34, 10.82], [2.13, 11.14, 10.52], [8.96, 4.95, 5.86], [8.12, 0.15, 3.88], [9.16, 5.59, 9.85], [3.99, 10.61, 3.93], [10.3, 11.0, 2.15], [3.64, 10.15, 8.42], [4.03, 8.15, 2.88], [11.12, 11.16, 4.63], [6.0, 11.01, 10.0], [3.03, 3.68, 9.39], [8.58, 3.43, 8.08], [0.63, 1.87, 3.02], [2.17, 8.34, 10.87], [0.47, 6.38, 6.98], [4.13, 4.13, 1.15], [1.93, 2.9, 0.35], [5.81, 1.55, 3.51], [6.49, 9.84, 1.83], [8.31, 7.97, 9.25], [5.52, 2.05, 0.88], [4.18, 10.93, 1.29], [0.37, 9.0, 5.86], [5.91, 3.76, 8.19], [10.25, 6.36, 1.33], [6.83, 3.68, 2.96], [4.15, 4.3, 3.78], [6.38, 6.14, 2.35], [7.48, 2.6, 5.71], [8.12, 8.19, 2.42], [7.19, 0.49, 7.58], [3.38, 3.94, 6.57], [10.83, 6.74, 4.56], [3.91, 5.94, 10.33], [10.81, 3.84, 1.69], [0.32, 8.16, 2.25], [2.46, 6.27, 5.11], [9.29, 2.68, 3.47], [10.87, 7.76, 10.44], [9.19, 10.15, 6.35], [10.19, 3.08, 10.22], [2.37, 8.1, 7.85], [5.98, 4.85, 5.64], [7.76, 0.63, 1.31], [9.07, 9.58, 0.43], [3.38, 1.77, 2.72], [5.87, 8.64, 4.28], [6.6, 6.17, 10.25], [5.0, 7.91, 9.13]], "Si": [[0.37, 0.3, 3.07], [7.89, 6.4, 9.29], [7.58, 5.03, 2.38], [3.32, 0.13, 2.62], [4.29, 9.05, 4.23], [5.18, 6.93, 10.42], [8.75, 0.03, 7.52], [10.8, 3.12, 3.1], [10.32, 9.89, 5.22]], "Ta": [[4.1, 5.2, 5.41], [10.76, 5.13, 5.71], [5.96, 0.26, 0.68], [4.37, 8.37, 7.44], [1.57, 7.61, 6.15], [10.02, 4.65, 0.14], [5.4, 0.09, 8.15], [5.95, 8.0, 2.36], [4.27, 3.04, 8.02], [10.32, 2.73, 8.34], [4.83, 2.96, 2.53], [0.86, 7.19, 0.72], [7.59, 1.98, 3.99], [2.73, 4.76, 0.11], [2.04, 9.56, 9.49], [9.65, 9.1, 9.94], [8.52, 10.27, 2.28], [2.28, 1.82, 10.07], [7.38, 4.31, 6.85], [9.83, 7.3, 3.01]]}}, "density": {"method": "The volume that VASP's r²SCAN+rVV10 gave after the learned potential's quench.", "known_error": "It was 4% from the measured density (root mean square) in 45 oxide glasses and dense films.", "g_per_cm3": 5.92}, "thermal_conductivity": {"method": "Calculated by the harmonic theory of Allen and Feldman, in r²SCAN+rVV10 without spin, by our plane-wave PAW DFT code. That relaxed the cell's atoms again at its volume, to 0.003 eV/Å, and found its force constants by perturbation theory, at 500 eV and Γ. They were interpolated to 4×4×4 wavevectors, with the long-ranged forces of the Born charges. A mode's diffusivity sums its couplings to the others by the heat flux, and we gave that sum's delta function a Gaussian's standard deviation of 1.3 meV, which is four spacings of the lower half of the modes. The modes have Bose–Einstein statistics, and the structure is frozen at every temperature. Anharmonicity, the long free paths of sound waves, any electrons' heat and a film's interfaces are left out.", "known_error": "It usually reads low, and it failed its check on films. For about 55 bulk oxide glasses at room temperature, it gave a median 0.8 of the measured value, and 0.65 to 1.1 for eight in ten. About a quarter of those were measured as diffusivities, which we multiplied by our own heat capacities. For 19 oxide and nitride films the median was 0.8 too, but that range was 0.5 to 1.6, and it predicted the changes between one laboratory's films no better than assuming none. In–Zn and In–Ga–Zn oxides read 0.45 to 0.75, and no oxide of Hf or Zr could be checked. Other temperatures are nearly unchecked, and the cold values can be much lower still, as Si₃N₄'s was at 100 K.", "at_300_k_w_per_m_k": 0.614, "along_x_y_and_z_at_300_k_w_per_m_k": [0.594, 0.677, 0.57], "by_temperature_w_per_m_k": {"100 K": 0.335, "150 K": 0.438, "200 K": 0.513, "250 K": 0.57, "300 K": 0.614, "400 K": 0.675, "500 K": 0.713, "600 K": 0.737}}, "dielectric_response": {"method": "Perturbation theory in r²SCAN+rVV10 by our DFT code, on a shifted 2×2×2 mesh, with the ions' part from the harmonic modes at Γ. One soft mode can dominate that part in a cell.", "known_error": "These weren't themselves checked against measurements. In 356 oxide cells both constants were a median 2% above those of a method in VASP, whose static constant erred by about 25% against measured oxides. That one was 1.6 to 1.8 times too high for five of nine films with much La or Zr, and only 0.4 to 0.6 of the four highest measured constants, those of Nb₂O₅, SrTa₂O₆, LaLuO₃ and a bismuth borate.", "electronic_dielectric_constant": 3.55, "static_dielectric_constant": 12.3, "mean_born_charges_e": {"O": -2.22, "Si": 3.86, "Ta": 5.81}}, "run_times": ["r²SCAN+rVV10 relaxation, perturbation theory with a field and Allen–Feldman sums in our DFT code (97 atoms): 535 s on 16 vCPUs (AMD EPYC)."]}